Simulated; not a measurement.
{"formula": "W2TeS3", "space_group": "P-6m2", "property": "Bader charges", "method": {"name": "r²SCAN+rVV10, with Bader's analysis of the density", "program": "our DFT code", "known_error": "In our tests on over 100 crystals, our DFT code's and VASP's mean charges of an element differed by 0.01 e in the median, and by about 0.3 e at most, in perchlorates, where our DFT code's match a calculation with all the electrons."}, "notes": ["Sites are numbered by element in the order of the structure's list, and are given only where an element's atoms differ by 0.05 e or more.", "A Bader charge is not an oxidation state: in a salt it's usually smaller, and in an alloy it also counts how the atoms share the space.", "Our own script averages the atoms' charges, and gives any maximum of the density on a bond between two like atoms of a non-metal or metalloid to those atoms.", "The values leave out spin–orbit coupling."], "caution": "The crystal's structure or ground state is in some doubt; see the notes after the results.", "values": {"mean_charges_e": {"W": 1.27, "Te": -0.29, "S": -0.75}, "charges_of_unlike_sites_e": {"W1": 1.48, "W2": 0.62, "W3": 1.48}, "mean_basin_volumes_Å3": {"W": 13.7, "Te": 26.3, "S": 21.6}}, "structure": {"cell": {"a": 3.251, "c": 25.922}, "sites": [["W", "1a", 0, 0, 0], ["W", "1b", 0, 0, 0.5], ["W", "2h", "1/3", "2/3", 0.2385], ["Te", "2h", "1/3", "2/3", 0.4259], ["S", "2g", 0, 0, 0.1793], ["S", "2g", 0, 0, 0.2978], ["S", "2h", "1/3", "2/3", 0.0593]], "relaxed_in": "r²SCAN+rVV10", "starting_structure": "a calculated one from the Alexandria database"}, "ground_state": {"method": "r²SCAN+rVV10", "program": "our DFT code", "energy_above_hull_meV_per_atom": 74, "magnetic_order": "none"}, "notes_on_the_results": {"notes": ["The remaining notes are on the crystal's structure and ground state.", "Learned potentials relaxed some other structures of this formula and put them higher, and DFT didn't calculate them, so one may still be lower.", "In r²SCAN+rVV10, a gap as narrow as this crystal's is often half the real one, or less.", "Spin–orbit coupling takes the ground state's density of states at the Fermi level from 0.00 to 0.02 per eV per atom."]}, "run_times": {"this_property": ["Our DFT code, r²SCAN+rVV10 single point with Bader charges (12 atoms, 450 k-points): 64 s on 4 vCPUs (Intel Xeon)."]}}